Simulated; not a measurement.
{"formula": "Rb3PbZn2F9", "space_group": "P-3m1", "property": "refractive index and optical absorption", "method": {"name": "r²SCAN with spin–orbit coupling, by independent particles, with the shift that would give HSE06's gap without the coupling, and without excitons, local fields or phonons", "program": "dft", "known_error": "In our tests it missed 15 measured gaps of compounds of Tl, Pb or Bi by 0.4 eV on average, mostly too low, and eight refractive indices were 4% too high."}, "notes": ["Each transition is smeared by 0.1 eV, which limits how well an onset is placed.", "In our tests on five halides of Tl or Pb, HSE06's gap with the coupling was 0.4 to 1.0 eV narrower than the measured one.", "The remaining notes are on the crystal's structure and ground state.", "Without spin–orbit coupling, the gap in r²SCAN of a halide of Tl or Pb is typically about 10% too narrow.", "With spin–orbit coupling a gap in r²SCAN is usually too narrow, so it needn't be nearer the real one than the gap without."], "values": {"refractive_index_at_long_wavelengths": 1.59, "electronic_permittivity": 2.53, "refractive_index_at_589_nm": 1.61, "birefringence_at_long_wavelengths": 0.007, "birefringence_at_589_nm": 0.006, "abbe_number": 43, "onset_of_direct_absorption_at_1_per_μm_eV": 5.53, "onset_above_band_gap_eV": 0.38, "onset_of_direct_absorption_at_10_per_μm_eV": 5.53, "direct_absorption_at_589_nm_per_μm": 0, "efficiency_of_an_ideal_solar_cell_0.5_μm_thick_by_direct_absorption_percent": 0.0}, "structure": {"cell": {"a": 6.051, "c": 7.641}, "sites": [["Rb", "1a", 0, 0, 0], ["Rb", "2d", "1/3", "2/3", 0.3127], ["Pb", "1b", 0, 0, 0.5], ["Zn", "2d", "1/3", "2/3", 0.852], ["F", "3e", 0.5, 0, 0], ["F", "6i", 0.1786, 0.8214, 0.6957]], "relaxed_in": "r²SCAN", "starting_structure": "a calculated one from the Alexandria database"}, "ground_state": {"method": "r²SCAN", "program": "dft", "energy_above_hull_meV_per_atom": 22, "magnetic_order": "none"}, "notes_on_the_results": {"notes": ["Every transition is moved up by 0.97 eV, which without the coupling would make the least direct gap 6.11 eV, as in HSE06. The coupling narrows r²SCAN's least direct gap by 0.59 eV, to 4.56 eV, which the shift makes 5.53 eV. It narrows r²SCAN's band gap by 0.36 eV, and the same change turns the 5.51 eV in HSE06 into 5.15 eV.", "Up to 13 eV, the mean ε₂, smoothed by 0.1 eV, has peaks of 2.1 at 5.7 eV, 1.9 at 6.9 eV, 1.9 at 8.0 eV and 1.4 at 9.1 eV.", "Without the coupling, by the same functional and shift, absorption would reach 1 per μm at 6.11 eV, which is 0.60 eV above its band gap of 5.51 eV; the index at 589 nm would be 1.60; the Abbe number would be 48.7; a film's efficiency would be 0.0%."]}, "run_times": {"this_property": ["HSE06 single point with band energies (15 atoms, 18 k-points, bands at 2 k-points): 9 s on 16 vCPUs (AMD EPYC).", "r²SCAN+SOC single point with band energies (15 atoms, 36 k-points, with a search for the band edges over many further k-points): 13 s on 16 vCPUs (Intel Xeon).", "r²SCAN+SOC single point with independent-particle optics (15 atoms, 100 k-points, 6,400-point k-mesh for the optics, 228 bands): 17 min on 16 vCPUs (Intel Xeon).", "r²SCAN single point with independent-particle optics (15 atoms, 100 k-points, 6,400-point k-mesh for the optics, 114 bands): 89 s on 16 vCPUs (Intel Xeon).", "r²SCAN single point with independent-particle optics (15 atoms, 100 k-points, 114 bands, k·p interpolation between the k-points): 22 s on 4 vCPUs (AMD EPYC).", "Together these used 5.1 vCPU-hours."]}}